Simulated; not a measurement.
{"formula": "FeNiP", "space_group": "P-62m", "property": "orbital make-up of the electronic states", "method": {"name": "r²SCAN, with Löwdin's projections of the states", "program": "our DFT code", "known_error": "In our tests on 61 crystals, our DFT code and VASP agreed within 0.05 eV on a centre and 1 point on a share nine times in ten, but another choice of orbitals often changes a share by 10 to 60% of itself, and typically moves a centre by 0.1 eV, or by 0.3 for an early metal's d and 0.7 for a metal's p."}, "notes": ["Our DFT code projects the states on free atoms' orbitals, made orthogonal by Löwdin's method, and our own script averages over energy, so counts and shares are approximate.", "A shell's centre is the mean energy of the middle 80% of its filled states, over all its element's atoms, and its marks are the means around their 10% and 90% points. Its count includes its share of the bonds, so a formally empty shell has one too.", "Energies are from the Fermi level, and states are counted down to −12 eV, or −17 for P 3p. A shell may have gaps between its marks, so its centre is a mean and needn't be a level. Weight in a distant band can pull a mark far out, and the centre too.", "Densities of states are of both spins, and are converged to about 5%, except beside narrow peaks and in dips. Those at the Fermi level are averaged over about 0.1 eV, so beside a steep edge they take in its tail.", "The rest of the states lies in shells that aren't named, such as most elements' outer s, or in no orbital, as between the atoms. Most metals' empty p shells aren't projected on, so their neighbours' counts and shares take in part of that weight.", "The remaining notes are on the crystal's structure and ground state.", "A real form can lie above another if it is made at high pressure or temperature. DFT can also misrank two forms, as r²SCAN puts rutile above anatase, and hcp Co above bcc.", "r²SCAN puts the magnetic metals Cr, Fe and Co too low in energy beside many of their compounds, so one that has been made can seem unstable, most of all where that element is among its competing phases.", "r²SCAN can give a metal moments that are too large, or that the real one lacks, and can choose the wrong order."], "caution": "The crystal's structure or ground state is in some doubt; see the notes after the results.", "structure": {"cell": {"a": 5.809, "c": 3.464}, "sites": [["Fe", "3f", 0.4056, 0, 0], ["Ni", "3g", 0.7452, 0, 0.5], ["P", "1a", 0, 0, 0], ["P", "2d", "1/3", "2/3", 0.5]], "relaxed_in": "r²SCAN", "starting_structure": "a calculated one from the Materials Project"}, "values": {"filled_shells": {"Fe 3d": {"electrons_per_atom": 6.7, "centre_eV": -3.09, "lower_mark_eV": -5.5, "upper_mark_eV": -0.8}, "Ni 3d": {"electrons_per_atom": 8.8, "centre_eV": -2.95, "lower_mark_eV": -5.3, "upper_mark_eV": -1.3}, "P 3p": {"electrons_per_atom": 3.9, "centre_eV": -5.88, "lower_mark_eV": -8.1, "upper_mark_eV": -2.1}}, "states_at_the_fermi_level_per_eV_per_atom": 0.42, "mean_states_per_eV_per_atom_in_ranges_from_the_fermi_level": {"−1.5 to 0 eV": 0.68, "−0.3 to 0 eV": 0.46, "0 to 0.3 eV": 0.4, "0 to 1.5 eV": 0.71}, "shares_at_the_fermi_level_percent": {"Fe 3d": 63, "Ni 3d": 20, "P 3p": 10, "the rest": 8}, "states_at_the_fermi_level_per_eV_per_atom_of_its_element": {"Fe 3d": 0.79, "Ni 3d": 0.25, "P 3p": 0.12}}, "ground_state": {"method": "r²SCAN", "program": "our DFT code", "energy_above_hull_meV_per_atom": 12, "magnetic_order": "antiferromagnetic"}, "notes_on_the_results": {"notes": ["Within 1.5 eV of the Fermi level the density of states, per eV and atom and averaged over about 0.1 eV, is highest (1.21) at −1.35 eV. Within 1.5 eV of the Fermi level it is lowest (0.41) at +0.05 eV.", "The remaining notes are on the crystal's structure and ground state.", "The crystal lies 12 meV per atom above another structure of this formula, one built by analogy with a form of FeCoP, in space group Pnma.", "In its magnetic order, a distortion strains the crystal by up to 0.4% and shifts atoms by up to 0.02 Å, which is averaged out in the structure that is given."]}, "run_times": {"this_property": ["Our DFT code, r²SCAN single point with density of states (18 atoms, 240 k-points, 1,463-point k-mesh for the density of states, spin-polarised): 3.1 min on 16 vCPUs (AMD EPYC)."]}}